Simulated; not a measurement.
{"material": "Sb(0001) on ZrSiO₄(101) (zircon structure)", "family": "metal films on oxides and halides", "design": {"metal": "Sb(0001)", "substrate": "ZrSiO4(101)"}, "interface": "Sb(0001) on ZrSiO₄(101) (zircon structure)", "metal_structure": "α-arsenic", "model": "A clean film on a clean face, at 0 K. It is strained to a common cell with at least six of its atoms to a layer, and never to a smaller one or a multiple of that, even where the two lattices match, so it usually meets the face at many different sites. The work of adhesion is the work to part them, or twice the metal's surface energy if that is less. The contact angle follows from it by the Young–Dupré equation.", "method": "r²SCAN+rVV10 with PAW at 450 eV, in the DFT code. The learned potential PET-MAD searched for the face's reconstruction and the film's placing, and DFT relaxed the lowest that it found, with the ceramic's lower half held and the film's outer layers rigid. There is no dipole correction. Each material's crystal and surface energy, and an insulator's band edges, were calculated once beforehand, and aren't among this design's timed runs.", "check_against_measurements": {"summary": "The work of adhesion was compared with published wetting, mostly read at second hand (Harding 1970, Ogino 1973, Li 1992, Gladkikh 2015, and others). Nearly all is of liquid drops, whose works were divided by 0.78, the median ratio of the liquids' measured tensions to the calculated surface energies. On 46 pairs, changes were 0.73 J/m² off, against 0.84 for predicting none, but changes of substrate alone were no better than predicting none, and Fe, Co and Ni on silica came out about 1 J/m² too low. So the least change is supported only for a change of metal. A single contact angle, fitted to all pairs, does better, at 0.60. Pairs that reacted in the laboratory were left out, though some are allowed here, such as Ti on MgO. The angle was not scored, and the height and the barrier are unchecked. Three pairs that were found later, on Y₂O₃ and BaTiO₃, were missed by 0.4 to 0.6 J/m², and leave those figures nearly as they are. Only 16 of the listed crystals were compared, so the rest are unchecked, as are films of Sb, Bi and compounds.", "properties": {"work of adhesion": {"bar": "missed, with an error in a change of 0.73 J/m² where at most 0.45 was allowed, and 73% of signs right where 80% were needed", "least_change_taken_as_resolved": "0.8 J/m²"}}, "failed": {"a work of adhesion's change between two substrates": "an error in a change of 0.68 J/m², against a bar of 0.45 and 0.60 for predicting no change"}}, "work_of_adhesion_J_per_m2": 0.43, "work_to_part_J_per_m2": 0.43, "work_to_part_before_sides_relax_J_per_m2": 0.48, "work_to_part_by_PET_MAD_J_per_m2": 0.3, "given_back_as_sides_relax_J_per_m2": {"film": 0.02, "ceramic": 0.02}, "contact_angle_degrees": 64, "metal_surface_energy_J_per_m2": 0.3, "ceramic_surface_energy_mean_of_both_faces_J_per_m2": 1.92, "first_layer_above_highest_ceramic_atom_angstrom": 2.83, "first_layer_to_nearest_ceramic_atom": {"Sb–Zr": {"least_angstrom": 3.23, "mean_angstrom": 3.65, "film_atoms": 9, "film_atoms_near_the_least": 5, "near_means_within_angstrom": 0.35}, "Sb–O": {"least_angstrom": 3.08, "mean_angstrom": 3.28, "film_atoms": 9, "film_atoms_near_the_least": 9, "near_means_within_angstrom": 0.35}, "Sb–Si": {"least_angstrom": 3.6, "mean_angstrom": 4.24, "film_atoms": 9, "film_atoms_near_the_least": 3, "near_means_within_angstrom": 0.35}}, "in_the_top_angstrom_of_a_cell_of_the_bare_face": "4 O, 1 Zr and 1 Si", "area_angstrom2": 147.2, "film_principal_strains": [0.063, -0.0512], "angle_as_laid_between_film_shortest_in_plane_bond_and_face_shortest_repeat_degrees": 8.1, "k_mesh": [3, 2, 1], "electron_barrier_with_HSE06_edges_eV": 3.77, "ceramic_HSE06_gap_on_its_mesh_eV": 6.51, "barrier_range_over_the_middle_atoms_eV": 0.72, "barrier_definition": "The bulk's HSE06 conduction edge, lined up on the electrostatic potential at the slab's middle atoms, less the slab's r²SCAN+rVV10 Fermi level. The range is the span of those atoms' line-ups. That span is between single sites of a thin, relaxed slab, and isn't the mean's error. In 173 test designs the innermost atoms alone moved the mean by at most about 0.25 eV.", "bulk_HSE06_and_r2SCAN_edges_seconds_on_16_CPUs": 24, "crystals": ["Sb is indexed in R-3m, with a = 4.328 Å, c = 11.344 Å, as DFT relaxed it. It started from the Crystallography Open Database's entry 9009655, which PET-MAD relaxed first."], "structure_relaxed_by_PET_MAD": {"cell_angstrom": [[2.322, 10.616, 0.0], [-12.708, 5.308, 0.0], [0.0, 0.0, 30.392]], "elements": ["Zr", "Zr", "Zr", "Zr", "Zr", "O", "O", "O", "O", "O", "O", "O", "O", "O", "O", "O", "O", "O", "O", "O", "O", "O", "O", "O", "O", "Si", "Si", "Si", "Si", "Si", "Si", "Si", "Si", "Si", "Si", "O", "O", "O", "O", "O", "O", "O", "O", "O", "O", "O", "O", "O", "O", "O", "O", "O", "O", "O", "O", "Zr", "Zr", "Zr", "Zr", "Zr", "Zr", "Zr", "Zr", "Zr", "Zr", "O", "O", "O", "O", "O", "O", "O", "O", "O", "O", "O", "O", "O", "O", "O", "O", "O", "O", "O", "O", "Si", "Si", "Si", "Si", "Si", "Si", "Si", "Si", "Si", "Si", "O", "O", "O", "O", "O", "O", "O", "O", "O", "O", "O", "O", "O", "O", "O", "O", "O", "O", "O", "O", "Zr", "Zr", "Zr", "Zr", "Zr", "Sb", "Sb", "Sb", "Sb", "Sb", "Sb", "Sb", "Sb", "Sb", "Sb", "Sb", "Sb", "Sb", "Sb", "Sb", "Sb", "Sb", "Sb", "Sb", "Sb", "Sb", "Sb", "Sb", "Sb", "Sb", "Sb", "Sb", "Sb", "Sb", "Sb", "Sb", "Sb", "Sb", "Sb", "Sb", "Sb", "Sb", "Sb", "Sb", "Sb", "Sb", "Sb", "Sb", "Sb", "Sb", "Sb", "Sb", "Sb", "Sb", "Sb", "Sb", "Sb", "Sb", "Sb"], "positions_angstrom": [[-6.352, 6.766, 5.588], [-7.965, 12.074, 5.588], [-11.9, 6.766, 5.588], [-0.805, 6.766, 5.588], [-2.418, 12.074, 5.588], [-5.36, 8.518, 5.5], [-6.973, 13.826, 5.5], [-10.908, 8.518, 5.5], [0.188, 8.518, 5.5], [-3.747, 3.21, 5.5], [-3.805, 10.615, 5.5], [-7.74, 5.307, 5.5], [-9.352, 10.615, 5.5], [1.743, 10.615, 5.5], [-2.192, 5.307, 5.5], [-2.428, 7.969, 5.89], [-6.362, 2.661, 5.89], [-7.975, 7.969, 5.89], [-9.588, 13.277, 5.89], [-0.815, 2.661, 5.89], [-4.786, 5.605, 6.271], [-6.399, 10.913, 6.271], [-10.334, 5.605, 6.271], [0.762, 5.605, 6.271], [-0.851, 10.913, 6.271], [-5.059, 9.92, 6.243], [-8.994, 4.612, 6.243], [-10.606, 9.92, 6.243], [0.489, 9.92, 6.243], [-3.446, 4.612, 6.243], [-7.915, 7.924, 7.475], [-9.528, 13.232, 7.475], [-0.754, 2.616, 7.475], [-2.367, 7.924, 7.475], [-3.98, 13.232, 7.475], [-6.585, 6.937, 7.636], [-8.198, 12.245, 7.636], [-12.132, 6.937, 7.636], [-1.037, 6.937, 7.636], [-2.65, 12.245, 7.636], [-4.934, 9.827, 7.909], [-8.869, 4.519, 7.909], [-10.482, 9.827, 7.909], [0.614, 9.827, 7.909], [-3.321, 4.519, 7.909], [-3.644, 7.345, 8.271], [-5.257, 12.653, 8.271], [-9.192, 7.345, 8.271], [-10.805, 12.653, 8.271], [-2.031, 2.037, 8.271], [-7.732, 9.313, 8.271], [-9.345, 14.621, 8.271], [-0.572, 4.005, 8.271], [-2.184, 9.313, 8.271], [-6.119, 4.005, 8.271], [-5.064, 5.81, 8.592], [-6.677, 11.118, 8.592], [-10.612, 5.81, 8.592], [0.483, 5.81, 8.592], [-1.13, 11.118, 8.592], [-3.984, 9.126, 9.666], [-7.918, 3.81, 9.67], [-9.536, 9.119, 9.667], [1.566, 9.117, 9.659], [-2.366, 3.817, 9.666], [-6.839, 5.596, 10.001], [-8.453, 10.904, 10.007], [-12.39, 5.598, 9.997], [-1.291, 5.6, 10.005], [-2.903, 10.908, 10.006], [-5.382, 7.576, 9.995], [-6.989, 12.875, 10.009], [-10.919, 7.557, 10.009], [0.174, 7.561, 10.011], [-3.759, 2.263, 10.01], [-5.705, 10.406, 10.388], [-9.635, 5.082, 10.393], [-11.264, 10.37, 10.378], [-0.162, 10.369, 10.345], [-4.071, 5.108, 10.374], [-2.453, 7.991, 10.647], [-4.064, 13.296, 10.643], [-8.004, 7.983, 10.646], [-9.611, 13.29, 10.638], [-0.826, 2.693, 10.64], [-6.674, 7.003, 10.776], [-8.286, 12.308, 10.794], [-12.221, 6.998, 10.79], [-1.125, 7.002, 10.797], [-2.736, 12.314, 10.79], [-5.58, 10.314, 12.06], [-9.514, 4.985, 12.062], [-11.13, 10.275, 12.047], [-0.032, 10.292, 12.01], [-3.954, 5.017, 12.044], [-4.252, 9.317, 12.016], [-8.181, 3.998, 12.048], [-9.79, 9.293, 12.001], [1.311, 9.318, 11.99], [-2.621, 4.028, 12.032], [-6.6, 6.956, 12.363], [-8.221, 12.262, 12.385], [-12.162, 6.938, 12.38], [-1.07, 6.946, 12.388], [-2.67, 12.258, 12.38], [-6.84, 9.631, 12.806], [-8.456, 14.922, 12.811], [0.337, 4.289, 12.826], [-1.266, 9.603, 12.769], [-5.227, 4.338, 12.749], [-3.687, 6.414, 12.811], [-5.284, 11.703, 12.828], [-9.222, 6.381, 12.828], [-10.832, 11.679, 12.772], [-2.104, 1.1, 12.699], [-2.689, 8.173, 12.714], [-6.594, 2.857, 12.726], [-8.221, 8.149, 12.714], [-9.865, 13.449, 12.71], [-1.078, 2.832, 12.713], [-6.941, 11.592, 15.576], [-6.348, 7.468, 15.689], [-3.412, 13.937, 15.816], [-11.045, 13.4, 15.725], [-10.378, 9.18, 15.624], [-7.544, 15.719, 15.624], [-15.416, 15.157, 15.637], [-14.675, 10.983, 15.537], [-11.676, 17.622, 15.768], [-7.904, 9.406, 17.212], [-5.036, 15.885, 17.211], [-4.445, 11.67, 17.18], [-12.106, 11.107, 17.036], [-9.102, 17.64, 17.193], [-8.512, 13.501, 17.207], [-16.372, 12.878, 17.093], [-13.421, 19.461, 17.172], [-12.792, 15.307, 17.051], [-6.105, 13.548, 19.601], [-5.467, 9.42, 19.601], [-4.829, 5.291, 19.601], [-10.341, 15.317, 19.601], [-9.703, 11.189, 19.601], [-9.065, 7.06, 19.601], [-14.577, 17.087, 19.601], [-13.939, 12.958, 19.601], [-13.301, 8.83, 19.601], [-7.092, 11.386, 21.111], [-6.454, 7.257, 21.111], [-3.494, 13.745, 21.111], [-11.328, 13.155, 21.111], [-10.69, 9.026, 21.111], [-7.73, 15.514, 21.111], [-15.564, 14.924, 21.111], [-14.926, 10.796, 21.111], [-11.966, 17.283, 21.111], [-8.079, 9.223, 23.382], [-5.119, 15.711, 23.382], [-4.481, 11.582, 23.382], [-12.315, 10.992, 23.382], [-9.355, 17.48, 23.382], [-8.717, 13.352, 23.382], [-16.551, 12.762, 23.382], [-13.591, 19.249, 23.382], [-12.953, 15.121, 23.382], [-6.105, 13.548, 24.892], [-5.467, 9.42, 24.892], [-4.829, 5.291, 24.892], [-10.341, 15.317, 24.892], [-9.703, 11.189, 24.892], [-9.065, 7.06, 24.892], [-14.577, 17.087, 24.892], [-13.939, 12.958, 24.892], [-13.301, 8.83, 24.892]]}, "structure_relaxed_by_DFT": {"cell_angstrom": [[2.322, 10.616, 0.0], [-12.708, 5.308, 0.0], [0.0, 0.0, 30.392]], "elements": ["Zr", "Zr", "Zr", "Zr", "Zr", "O", "O", "O", "O", "O", "O", "O", "O", "O", "O", "O", "O", "O", "O", "O", "O", "O", "O", "O", "O", "Si", "Si", "Si", "Si", "Si", "Si", "Si", "Si", "Si", "Si", "O", "O", "O", "O", "O", "O", "O", "O", "O", "O", "O", "O", "O", "O", "O", "O", "O", "O", "O", "O", "Zr", "Zr", "Zr", "Zr", "Zr", "Zr", "Zr", "Zr", "Zr", "Zr", "O", "O", "O", "O", "O", "O", "O", "O", "O", "O", "O", "O", "O", "O", "O", "O", "O", "O", "O", "O", "Si", "Si", "Si", "Si", "Si", "Si", "Si", "Si", "Si", "Si", "O", "O", "O", "O", "O", "O", "O", "O", "O", "O", "O", "O", "O", "O", "O", "O", "O", "O", "O", "O", "Zr", "Zr", "Zr", "Zr", "Zr", "Sb", "Sb", "Sb", "Sb", "Sb", "Sb", "Sb", "Sb", "Sb", "Sb", "Sb", "Sb", "Sb", "Sb", "Sb", "Sb", "Sb", "Sb", "Sb", "Sb", "Sb", "Sb", "Sb", "Sb", "Sb", "Sb", "Sb", "Sb", "Sb", "Sb", "Sb", "Sb", "Sb", "Sb", "Sb", "Sb", "Sb", "Sb", "Sb", "Sb", "Sb", "Sb", "Sb", "Sb", "Sb", "Sb", "Sb", "Sb", "Sb", "Sb", "Sb", "Sb", "Sb", "Sb"], "positions_angstrom": [[-6.352, 6.766, 5.588], [-7.965, 12.074, 5.588], [-11.9, 6.766, 5.588], [-0.805, 6.766, 5.588], [-2.418, 12.074, 5.588], [-5.36, 8.518, 5.5], [-6.973, 13.826, 5.5], [-10.908, 8.518, 5.5], [0.188, 8.518, 5.5], [-3.747, 3.21, 5.5], [-3.805, 10.615, 5.5], [-7.74, 5.307, 5.5], [-9.352, 10.615, 5.5], [1.743, 10.615, 5.5], [-2.192, 5.307, 5.5], [-2.428, 7.969, 5.89], [-6.362, 2.661, 5.89], [-7.975, 7.969, 5.89], [-9.588, 13.277, 5.89], [-0.815, 2.661, 5.89], [-4.786, 5.605, 6.271], [-6.399, 10.913, 6.271], [-10.334, 5.605, 6.271], [0.762, 5.605, 6.271], [-0.851, 10.913, 6.271], [-5.059, 9.92, 6.243], [-8.994, 4.612, 6.243], [-10.606, 9.92, 6.243], [0.489, 9.92, 6.243], [-3.446, 4.612, 6.243], [-7.915, 7.924, 7.475], [-9.528, 13.232, 7.475], [-0.754, 2.616, 7.475], [-2.367, 7.924, 7.475], [-3.98, 13.232, 7.475], [-6.585, 6.937, 7.636], [-8.198, 12.245, 7.636], [-12.132, 6.937, 7.636], [-1.037, 6.937, 7.636], [-2.65, 12.245, 7.636], [-4.934, 9.827, 7.909], [-8.869, 4.519, 7.909], [-10.482, 9.827, 7.909], [0.614, 9.827, 7.909], [-3.321, 4.519, 7.909], [-3.644, 7.345, 8.271], [-5.257, 12.653, 8.271], [-9.192, 7.345, 8.271], [-10.805, 12.653, 8.271], [-2.031, 2.037, 8.271], [-7.732, 9.313, 8.271], [-9.345, 14.621, 8.271], [-0.572, 4.005, 8.271], [-2.184, 9.313, 8.271], [-6.119, 4.005, 8.271], [-5.064, 5.81, 8.592], [-6.677, 11.118, 8.592], [-10.612, 5.81, 8.592], [0.483, 5.81, 8.592], [-1.13, 11.118, 8.592], [-3.978, 9.121, 9.662], [-7.911, 3.804, 9.664], [-9.53, 9.117, 9.661], [1.573, 9.115, 9.654], [-2.36, 3.812, 9.658], [-6.834, 5.595, 9.998], [-8.445, 10.902, 10.004], [-12.382, 5.598, 9.995], [-1.283, 5.599, 9.998], [-2.895, 10.905, 10.005], [-5.378, 7.571, 9.992], [-6.986, 12.872, 10.002], [-10.917, 7.557, 10.003], [0.177, 7.561, 10.005], [-3.76, 2.263, 10.003], [-5.699, 10.399, 10.38], [-9.63, 5.078, 10.378], [-11.256, 10.376, 10.367], [-0.152, 10.374, 10.337], [-4.055, 5.113, 10.354], [-2.448, 7.986, 10.644], [-4.065, 13.284, 10.639], [-7.997, 7.986, 10.647], [-9.605, 13.285, 10.635], [-0.824, 2.687, 10.637], [-6.669, 7.001, 10.777], [-8.279, 12.305, 10.791], [-12.216, 6.998, 10.788], [-1.119, 6.998, 10.791], [-2.732, 12.31, 10.789], [-5.567, 10.306, 12.047], [-9.505, 4.984, 12.041], [-11.12, 10.279, 12.031], [-0.018, 10.293, 11.996], [-3.944, 5.018, 12.017], [-4.242, 9.31, 12.008], [-8.177, 3.994, 12.032], [-9.782, 9.297, 11.984], [1.323, 9.32, 11.975], [-2.617, 4.025, 12.016], [-6.597, 6.954, 12.366], [-8.211, 12.262, 12.385], [-12.154, 6.942, 12.38], [-1.06, 6.941, 12.383], [-2.661, 12.261, 12.382], [-6.828, 9.63, 12.805], [-8.447, 14.922, 12.794], [0.341, 4.295, 12.802], [-1.255, 9.598, 12.749], [-5.228, 4.34, 12.696], [-3.679, 6.411, 12.791], [-5.271, 11.7, 12.808], [-9.214, 6.388, 12.792], [-10.819, 11.682, 12.762], [-2.09, 1.1, 12.691], [-2.675, 8.168, 12.715], [-6.586, 2.858, 12.727], [-8.216, 8.151, 12.716], [-9.855, 13.452, 12.708], [-1.069, 2.838, 12.716], [-6.919, 11.576, 15.498], [-6.294, 7.414, 15.638], [-3.394, 13.937, 15.813], [-11.065, 13.394, 15.698], [-10.407, 9.153, 15.58], [-7.518, 15.697, 15.629], [-15.438, 15.165, 15.622], [-14.679, 10.962, 15.53], [-11.682, 17.585, 15.752], [-7.88, 9.377, 17.13], [-5.013, 15.879, 17.242], [-4.452, 11.674, 17.18], [-12.092, 11.083, 17.03], [-9.091, 17.614, 17.197], [-8.491, 13.462, 17.17], [-16.358, 12.87, 17.096], [-13.399, 19.452, 17.194], [-12.805, 15.295, 17.069], [-6.115, 13.556, 19.536], [-5.477, 9.427, 19.536], [-4.839, 5.299, 19.536], [-10.351, 15.325, 19.536], [-9.713, 11.197, 19.536], [-9.075, 7.068, 19.536], [-14.587, 17.094, 19.536], [-13.949, 12.966, 19.536], [-13.311, 8.838, 19.536], [-7.102, 11.393, 21.046], [-6.464, 7.265, 21.046], [-3.504, 13.752, 21.046], [-11.338, 13.163, 21.046], [-10.7, 9.034, 21.046], [-7.74, 15.522, 21.046], [-15.574, 14.932, 21.046], [-14.936, 10.804, 21.046], [-11.976, 17.291, 21.046], [-8.088, 9.231, 23.317], [-5.128, 15.718, 23.317], [-4.49, 11.59, 23.317], [-12.324, 11.0, 23.317], [-9.364, 17.488, 23.317], [-8.726, 13.359, 23.317], [-16.56, 12.769, 23.317], [-13.6, 19.257, 23.317], [-12.962, 15.128, 23.317], [-6.115, 13.556, 24.827], [-5.477, 9.427, 24.827], [-4.839, 5.299, 24.827], [-10.351, 15.325, 24.827], [-9.713, 11.197, 24.827], [-9.075, 7.068, 24.827], [-14.587, 17.094, 24.827], [-13.949, 12.966, 24.827], [-13.311, 8.838, 24.827]]}, "run_times": ["search of a film's placings with PET-MAD (174 atoms): 121 s on 16 vCPUs (AMD EPYC).", "r²SCAN+rVV10 relaxation of a slab, 5 runs (54 to 174 atoms): 64 to 345 s each on 16 vCPUs (AMD EPYC, Intel Xeon).", "r²SCAN+rVV10 levels of a slab (174 atoms): 172 s on 16 vCPUs (AMD EPYC)."]}